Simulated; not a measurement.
{"formula": "Nb3P2", "space_group": "Pnma", "property": "relaxed structure and formation energy", "method": {"name": "r²SCAN", "program": "dft", "known_error": "On compounds other than oxides and halides in our tests, it missed measured formation enthalpies by 0.06 eV per atom and volumes by 1.6% on average. Its competing phases and elements may have used any of our builds. Put on one zero, their energies agreed within 0.13 meV per atom in nine of ten, but about one magnetic run in fifty ended in another state."}, "notes": ["A learned potential took the relaxation's first steps, and DFT finished it. No distortion of lower symmetry was looked for, except any that an order of spins or orbitals brings, so the crystal may be unstable against one.", "The hull is built from a list of measured and predicted phases of these elements, in the same method. Most of those were relaxed by a learned potential and then loosely by DFT, which in a few left the potential's cell as it was.", "In our tests the cohesive energies of 22 transition metals missed by 0.4 eV per atom on average, and a compound carries its elements' errors in proportion.", "The states at the Fermi level are averaged over about 0.1 eV.", "A label such as Nb1 counts that element's sites, in the structure's order.", "The formation energy is relative to bcc Nb and black P (measured enthalpies usually start from red P or else from white P, which lies higher).", "Our list of phases has no other structure of this formula, so none was compared."], "structure": {"cell": {"a": 9.777, "b": 3.435, "c": 9.482}, "sites": [["Nb", "4c", 0.0524, 0.25, 0.1235], ["Nb", "4c", 0.2087, 0.25, 0.7943], ["Nb", "4c", 0.3815, 0.25, 0.0716], ["P", "4c", 0.3006, 0.25, 0.4951], ["P", "4c", 0.4608, 0.25, 0.8223]], "relaxed_in": "r²SCAN", "before_relaxation": {"source": "a calculated one from the Alexandria database", "space_group": "Pnma", "cell": {"a": 9.782, "b": 3.439, "c": 9.577}, "sites": [["Nb", "4c", 0.0536, 0.25, 0.1248], ["Nb", "4c", 0.2059, 0.25, 0.7969], ["Nb", "4c", 0.3821, 0.25, 0.0717], ["P", "4c", 0.3002, 0.25, 0.4948], ["P", "4c", 0.459, 0.25, 0.8228]]}}, "values": {"formation_energy_eV_per_atom": -0.976, "energy_above_hull_meV_per_atom": 33, "cohesive_energy_eV_per_atom": 6.19, "band_gap_eV": 0.0, "states_at_fermi_level_per_eV_per_atom": 0.52, "unenhanced_sommerfeld_coefficient_mJ_per_K2_per_mol_of_atoms": 1.22, "density_g_per_cm3": 7.11, "volume_Å3_per_atom": 15.92, "magnetic_order": "none", "dimensions_of_bonding": 3, "is_polar": false, "nearest_neighbours_Å": {"Nb–P": 2.48}, "neighbours": {"Nb1": "5 P (4 at 2.55 and 1 at 2.71 Å) and 11 Nb at 3.08 to 3.48 Å", "Nb2": "5 P at 2.48 to 2.98 Å and 10 Nb at 2.86 to 3.48 Å", "Nb3": "5 P (1 at 2.49, 2 at 2.52 and 2 at 2.58 Å) and 9 Nb at 2.86 to 3.43 Å", "P1": "8 Nb at 2.55 to 2.98 Å", "P2": "7 Nb at 2.48 to 2.66 Å"}, "lowest_mixture_of_other_formulas": [{"formula": "Nb5P3", "space_group": "Pnma", "share_of_atoms": 0.8, "formation_energy_eV_per_atom": -0.985, "structure_is_from": "the Materials Project"}, {"formula": "NbP", "space_group": "I4_1md", "share_of_atoms": 0.2, "formation_energy_eV_per_atom": -1.107, "structure_is_from": "the Materials Project"}], "energy_above_that_mixture_meV_per_atom": 33}, "notes_on_the_results": {"notes": ["Through its 5 P, Nb1 shares edges with 11 Nb, and corners with 11 Nb (Nb–P–Nb 132 to 146°). Through its 5 P, Nb2 shares a face with 1 Nb, edges with 7 Nb, and corners with 16 Nb (Nb–P–Nb 84 to 149°). Through its 5 P, Nb3 shares a face with 1 Nb, edges with 8 Nb, and corners with 13 Nb (Nb–P–Nb 129 to 142°).", "The relaxed crystal is itself among the listed phases, one from Alexandria.", "No lower state came from starting with parallel or opposed spins."]}, "run_times": {"relaxation_and_ground_state": ["The learned potential PET-MAD, first guess at the structure, which DFT may not use (20 atoms): 17 s on 4 vCPUs (AMD EPYC).", "r²SCAN single point, 2 runs (20 atoms): 15 s (108 k-points, light settings) and 25 s (32 k-points, spin-polarised) on 4 vCPUs (AMD EPYC).", "r²SCAN single point, 9 runs (20 atoms): from 9 s to 17 s (both of those: 108 k-points, spin-polarised, light settings) on 16 vCPUs (AMD EPYC), summing to 1.9 min.", "r²SCAN relaxation (20 atoms, 126 k-points, 7 steps): 21 s on 16 vCPUs (AMD EPYC).", "r²SCAN single point with band energies (20 atoms, 144 k-points, bands at 156 k-points): 16 s on 16 vCPUs (AMD EPYC).", "Together these used 45 vCPU-minutes."]}}